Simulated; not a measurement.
{"formula": "Ti3TeO8", "space_group": "P1", "property": "effective masses", "method": {"name": "r²SCAN without spin–orbit coupling or phonons, as the bare bands' conductivity masses, averaged over each edge's carriers at 300 K", "program": "The DFT code and BoltzTraP2 26.3.1"}, "notes": ["A carrier's mass is the harmonic mean over directions.", "The distance to the next band is the least at one k-point, among the states within 0.1 eV of the edge.", "Spin–orbit coupling on its heavy atoms can change the masses markedly.", "Coordinates of k are in the reciprocal axes of the conventional cell.", "The remaining notes are on the crystal's structure and ground state.", "In a wide-gap oxide of Ti, V, Nb, Ta, Mo or W, the gap in r²SCAN is typically 0 to 15% below the measured edge of absorption, by our tests."], "caution": "Some of these results are doubtful; see the notes after them.", "structure": {"cell": {"a": 5.385, "b": 5.452, "c": 7.682, "alpha": 84.19, "beta": 85.38, "gamma": 76.59}, "sites": [["Ti", "1a", 0, 0, 0], ["Ti", "1a", 0.1795, 0.4974, 0.7524], ["Ti", "1a", 0.4777, 1.0038, 0.2561], ["Te", "1a", 0.7536, 0.4003, 0.4919], ["O", "1a", 0.0982, 0.1935, 0.8117], ["O", "1a", 0.0973, 0.678, 0.9435], ["O", "1a", 0.1498, 0.0395, 0.1947], ["O", "1a", 0.5214, 0.4858, 0.6837], ["O", "1a", 0.4903, 0.2165, 0.4125], ["O", "1a", 0.6211, 0.6725, 0.3305], ["O", "1a", 0.6591, 0.0794, 0.0567], ["O", "1a", 0.971, 0.624, 0.5826]], "relaxed_in": "r²SCAN", "starting_structure": "a calculated one from the Alexandria database"}, "values": {"electron_mass_mₑ": 4.7, "electron_masses_by_direction_mₑ": {"at 14° from [110]": 3.1, "at 12° from [1−11]": 5.2, "at 15° from [10−1]": 8.5}, "electron_density_of_states_mass_mₑ": 6.7, "effective_density_of_conduction_states_at_300_K_per_cm3": 4.3e+20, "conduction_bottom_at": "near k = (0.17, 0.08, 0.5)", "distance_to_the_next_conduction_band_eV": 0.07, "hole_mass_mₑ": 5.7, "hole_masses_by_direction_mₑ": {"at 14° from b": 2.3, "at 17° from the normal to the ab plane": 14, "at 9° from the normal to the bc plane": 43}, "hole_density_of_states_mass_mₑ": 7.5, "effective_density_of_valence_states_at_300_K_per_cm3": 5.2e+20, "valence_top_at": "zone-boundary point k = (0, 0.5, 0)", "distance_to_the_next_valence_band_eV": 0.58}, "ground_state": {"method": "r²SCAN", "program": "dft", "energy_above_hull_meV_per_atom": 137, "magnetic_order": "none"}, "notes_on_the_results": {"on_the_method": {"known_error": "We have no test on bands as narrow as its electrons' and holes', whose masses depend strongly on the functional, and whose real carriers often hop as small polarons."}}, "run_times": {"this_property": ["r²SCAN single point with band energies, 4 runs (12 atoms, 60 k-points): from 14 s (bands at 132 k-points) to 19 s (bands at 320 k-points) on 16 vCPUs (AMD EPYC), summing to 68 s.", "r²SCAN single point with band energies, 2 runs (12 atoms, 60 k-points): 13 s (bands at 1 k-point) and 22 s (bands at 20 k-points) on 4 vCPUs (AMD EPYC).", "BoltzTraP2, band interpolation and Boltzmann transport (12 atoms, 5 bands, 416 irreducible k-points): 7 s on 4 vCPUs (AMD EPYC).", "Together these used 21 vCPU-minutes."]}}